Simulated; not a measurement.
{"formula": "Fe4Ir", "space_group": "I4/m", "property": "electric field gradients and quadrupole couplings", "method": {"name": "r²SCAN", "program": "dft", "known_error": "These runs use the DFT code's usual PAW data, as the ground state did."}, "notes": ["The gradients are for atoms at rest. Vzz is the tensor's principal value of largest size. A coupling is the size of eQVzz/h, for the isotope's tabulated quadrupole moment Q (Stone, IAEA, INDC(NDS)-0833, 2021).", "Spin–orbit coupling is left out, which can move the gradients at and beside Ir. In our tests it moved some heavy elements' by next to nothing, and Bi's in Bi₂Se₃ by over half.", "The gradients are those of the magnetic state, whose order, uneven filling of the orbitals or slight distortion can give a site a gradient or an asymmetry that the structure's symmetry forbids. Where it makes a site's atoms differ, the largest is given. An NQR line leaves out the hyperfine field of that order, which would split it.", "The remaining notes are on the crystal's structure and ground state.", "r²SCAN puts the magnetic metals Cr, Fe and Co too low in energy beside many of their compounds, so one that has been made can seem unstable, most of all where that element is among its competing phases.", "The magnetic orders were compared without spin–orbit coupling, which is strong on Ir, and can change which is lowest.", "r²SCAN can give a metal moments that are too large, or that the real one lacks, and can choose the wrong order."], "caution": "Some of these results are doubtful; see the notes after them.", "structure": {"cell": {"a": 6.541, "c": 2.91}, "sites": [["Fe", "8h", 0.1946, 0.3977, 0], ["Ir", "2a", 0, 0, 0]], "relaxed_in": "r²SCAN", "starting_structure": "a calculated one from the Alexandria database"}, "values": {"sites": {"Fe": {"Vzz_1e21_V_per_m2": -0.38, "asymmetry": 0.56}, "Ir": {"Vzz_1e21_V_per_m2": 2.9, "asymmetry": 0.0, "Vzz_axis": "along c", "isotope": "191Ir", "quadrupole_coupling_size_MHz": 57.1, "highest_NQR_line_MHz": 28.6}}}, "ground_state": {"method": "r²SCAN", "program": "dft", "energy_above_hull_meV_per_atom": 5, "magnetic_order": "ferromagnetic"}, "notes_on_the_results": {"notes": ["By Löwdin's projections in the DFT code, Ir's d orbitals hold 8.12 electrons, and dxy + dx²−y² − (dxz + dyz)/2 − dz² is +0.05, with z along the axis of Vzz. These counts move charge from anions to cations, so they compare only between sites with like neighbours, and to about 0.03 electron. A positive imbalance makes Vzz more positive, but uneven p orbitals, which aren't counted, often outweigh it.", "The gradient at Ir is less sure than the known error says.", "At Fe, a coarser mesh of k-points may change the gradient by up to a quarter, or by 0.04 × 10²¹ V/m² where it is small."]}, "run_times": {"this_property": ["r²SCAN single point with electric field gradients (5 atoms, 6,591 k-points, spin-polarised): 53 s on 16 vCPUs (Intel Xeon).", "r²SCAN single point with electric field gradients on a coarser k-mesh as a check (5 atoms, 3,000 k-points, spin-polarised): 5.8 min on 4 vCPUs (Intel Xeon).", "r²SCAN single point (5 atoms, 1,536 k-points, spin-polarised): 69 s on 4 vCPUs (AMD EPYC).", "Together these used 42 vCPU-minutes."]}}